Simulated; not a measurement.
{"formula": "UMn2", "space_group": "Fd-3m", "property": "surface energy and work function", "of": {"face": "(1 0 0)", "termination": "half a plane of Mn, with U at 0.91 Å beneath it as cut"}, "method": {"name": "r²SCAN on a slab", "program": "dft", "known_error": "In our r²SCAN tests on four faces of Fe and Ni, work functions were 0.25 to 1.0 eV too low, and Fe's mean surface energy matched measurement; other magnets' are untested."}, "notes": ["Its f electrons can settle in other orbitals than the crystal's, which isn't checked directly. In our tests that moved a metal's surface energy by about 0.1 J/m², and made an oxide's far too high.", "The surface stress is rough: in our test on one face of a metal, it went from 0.8 to 1.9 N/m with the mesh and the thickness.", "The moments are sizes, for each element's outermost atoms, however deep those lie. Each is within a sphere whose radius is about 0.4 of its atom's shortest bond, so a change in that bond at the face changes the value by that alone.", "The cut leaves half of one plane on each side, and a face that ends in a whole plane can have very different values.", "The cut breaks 37.4 U–Mn (3.03 Å), 22.5 Mn–Mn (2.58 Å) and 7.5 U–U (3.17 Å) bonds per nm², for the two new faces together.", "The slab is bare and stoichiometric. A learned potential (PET-OMat) chose its cut and starting positions, from which r²SCAN relaxed it, with its middle held. A reconstruction may have been missed, and no other thickness was tried.", "The values leave out spin–orbit coupling.", "The remaining notes are on the crystal's structure and ground state.", "A partly filled 5f shell has several states in r²SCAN, and a calculation can end in one that is up to 0.1 eV per atom above the lowest, with another gap and another ranking of the magnetic orders. In our tests, r²SCAN's volumes for metals with moments on uranium ran from 4% too small to 7% too large.", "DFT can miss strong correlation in the 5f bands of uranium, so the real states at the Fermi level may be quite different.", "r²SCAN can give a metal moments that are too large, or that the real one lacks, and can choose the wrong order.", "r²SCAN's large moments on Mn made several metals' volumes over 5% too large in our tests."], "caution": "Some of these results are doubtful; see the notes after them.", "structure": {"origin_choice": 2, "cell": {"a": 7.31}, "sites": [["U", "8a", 0.125, 0.125, 0.125], ["Mn", "16d", 0.5, 0.5, 0.5]], "relaxed_in": "r²SCAN", "starting_structure": "a measured one from the Crystallography Open Database", "slab": {"atoms": 18, "thickness_A": 11.0, "surface_cell": {"a": 5.17, "b": 5.17, "gamma": 90.0}}}, "values": {"surface_energy_J_per_m2": 1.78, "work_function_eV": 3.69, "tensile_surface_stress_averaged_over_directions_N_per_m": 0.5, "outer_atoms_move_out_from_slab_middle_A": {"Mn": -0.92}, "moment_within_spheres_of_topmost_atoms_μB": {"Mn": 1.04, "U": 2.19}, "their_moment_within_spheres_in_the_crystal_μB": {"Mn": 3.0, "U": 2.5}}, "ground_state": {"method": "r²SCAN", "program": "dft", "energy_above_hull_meV_per_atom": 121, "magnetic_order": "ferrimagnetic"}, "notes_on_the_results": {"notes": ["Relaxing forms new U–Mn bonds of 2.05 Å in place of severed ones.", "It moves Mn atoms by up to 1.6 Å, so the values are of a face that has rearranged, and may no longer end as it was cut.", "The slab was started in the crystal's magnetic order, and no other was tried at the face. Some Mn atoms near a face lost over 1.5 μB. That may be real, but the run may also have settled in a higher state, which would make its values false.", "The final run, on a finer mesh than the relaxation's, leaves forces of up to 0.20 eV/Å, so the moves are rough.", "Another cut of this face gives 1.74 J/m², as the mean of its two sides.", "Another cut of this face gives 1.79 J/m².", "The remaining notes are on the crystal's structure and ground state.", "Its volume ends 8% larger than in the measured structure from which it began, which is beyond the usual error.", "The crystal's relaxation began in space group Imma with 6 atoms in the primitive cell, and ended within 0.03 Å of the higher symmetry of space group Fd-3m.", "The ground state's moments on uranium are the spins alone, without the orbital moments that spin–orbit coupling brings. The real moments on uranium, and their order, may be quite different, and in many such metals they vanish."]}, "run_times": {"this_property": ["The learned potential PET-OMat, first guess at the structure, which DFT may not use (6 atoms): 10 s on 4 vCPUs (AMD EPYC).", "The learned potential PET-OMat, screening and relaxations of candidate slabs, 3 runs (at most 96 atoms): from 67 s (1 face) to 5.7 min (7 faces) on 16 vCPUs (AMD EPYC), summing to 8.5 min.", "r²SCAN relaxation in a fixed cell, 6 runs (spin-polarised, cell with vacuum): from 2.1 min (18 atoms, 49 k-points, 8 steps) to 26 min (36 atoms, 28 k-points, 21 steps) on 16 vCPUs (AMD EPYC), summing to 61 min.", "r²SCAN single point, 9 runs (spin-polarised): from 82 s (12 atoms, 1,152 k-points) to 15 min (36 atoms, 66 k-points, cell with vacuum) on 16 vCPUs (AMD EPYC), summing to 36 min.", "r²SCAN single point, 2 runs (6 atoms, spin-polarised): 2.2 min (2,178 k-points) and 4.2 min (2,288 k-points) on 4 vCPUs (AMD EPYC).", "Together these used 28 vCPU-hours.", "These runs were for 6 cuts of its faces together."]}}